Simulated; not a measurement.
{"formula": "Rb2(C6HO4Cl2)2(C6H2O4Cl2)·6H2O", "space_group": "P-1", "property": "point defect", "of": {"defect": "S on O's site", "site": ["O", "2i", 0.1826, 0.9565, 0.1061]}, "method": {"name": "r²SCAN+rVV10 supercell at one k-point, searched from several starting structures in PBEsol, corrected for its size, and set against HSE06's band edges", "program": "VASP 6.6.1, with our DFT code for the band edges and the permittivity, and pydefect 0.10.1 for the correction"}, "notes": ["An electron that might trap itself beside it wasn't sought. Only the nearest neighbours are listed, so longer bonds may be left out.", "The remaining notes are on the crystal's structure and ground state.", "The gap in r²SCAN+rVV10 is typically 20 to 30% too narrow, by our tests."], "caution": "Some of these results are doubtful; see the notes after them.", "values": {"stable_charges": null, "transition_levels": null, "formation_energy_with_fermi_level_at_valence_band_top_eV": null, "formation_energy_with_fermi_level_in_mid_gap_eV": null}, "structure": {"cell": {"a": 9.085, "b": 9.1, "c": 9.418, "alpha": 93.26, "beta": 97.67, "gamma": 117.9}, "sites": [["Rb", "2i", 0.1701, 0.2611, 0.0512], ["H", "2i", -0.0067, 0.3363, 0.5475], ["H", "2i", 0.0455, 0.9397, 0.7001], ["H", "2i", 0.0871, 0.2219, 0.4119], ["H", "2i", 0.162, 0.4857, 0.5195], ["H", "2i", 0.144, 0.0445, 0.3989], ["H", "2i", 0.2314, 0.4001, 0.7164], ["H", "2i", 0.3674, 0.5553, 0.8281], ["H", "2i", 0.433, 0.3697, 0.804], ["C", "2i", 0.3122, 0.7909, 0.1621], ["C", "2i", 0.312, 0.9444, 0.1365], ["C", "2i", 0.3334, 0.9862, 0.4679], ["C", "2i", 0.3564, 0.8362, 0.4933], ["C", "2i", 0.3688, 0.9141, 0.8174], ["C", "2i", 0.3713, 0.0689, 0.804], ["C", "2i", 0.4578, 0.7773, 0.1804], ["C", "2i", 0.4743, 0.1406, 0.4757], ["C", "2i", 0.4843, 0.1021, 0.1468], ["O", "2i", 0.0765, 0.1343, 0.3374], ["O", "2i", 0.1125, 0.3716, 0.5447], ["O", "2i", 0.1769, 0.952, 0.4414], ["O", "2i", 0.1826, 0.9565, 0.1061], ["O", "2i", 0.2282, 0.6986, 0.4847], ["O", "2i", 0.2446, 0.0901, 0.7807], ["O", "2i", 0.3087, 0.432, 0.8102], ["O", "2i", 0.4521, 0.6328, 0.1877], ["O", "2i", 0.4818, 0.2336, 0.1216], ["Cl", "2i", 0.1192, 0.6162, 0.1529], ["Cl", "2i", 0.1755, 0.7351, 0.7981], ["Cl", "2i", 0.4555, 0.3169, 0.4522]], "relaxed_in": "r²SCAN+rVV10", "starting_structure": "a measured one from the Crystallography Open Database"}, "ground_state": {"method": "r²SCAN+rVV10", "program": "our DFT code", "energy_above_hull_meV_per_atom": 216, "magnetic_order": "none"}, "notes_on_the_results": {"notes": ["Charges from +2 to −2 were calculated, in a supercell of 120 atoms whose images lie 9.4 Å apart. There, at one mean-value k-point, away from Γ, VASP relaxed 16 defect structures with PBEsol, and then, with r²SCAN+rVV10, the best at each charge that the defect held. A relaxation stops, often at its first step in the second functional, once it is predicted to gain under 4 meV more in the first or 8 meV in the second, and that gain is counted. One that runs out of steps may have up to 50 meV left. The size correction (after Kumagai and Oba) uses a static permittivity of 5.1 to 8.7 by axis. Of three sites it is on the one that is lowest at a charge of 0, by 0.02 and 0.78 eV in PBEsol. Its other charges were started only there, and on another site its levels may differ. Of the nine sites that O has, only three were calculated.", "The band edges are HSE06's, by our DFT code, 2.0 eV apart. Aligned by the mean electrostatic potential, HSE06's valence-band top lies 0.35 eV below r²SCAN+rVV10's, and its conduction-band bottom 0.27 eV above r²SCAN+rVV10's, whose gap is 1.41 eV with the supercell's settings. Unless it is said below, a deep level stays put while those edges move, so its depth changes by that edge's shift.", "The defect's levels aren't settled, since at a charge of +2 a run didn't finish or didn't settle.", "The study goes on without counting those runs of the defect, so none of the numbers below is settled. That leaves no calculated state at a charge of +2, though one there may be stable. It may lie far lower, so any formation energy below may be far too high, and any charge beyond those that were calculated is a guess. The states that are counted give no level in the gap.", "At a charge of 0, it has 1 C at 1.64 Å, where O had 1 C at 1.23 Å, and lies 0.3 Å off the site.", "Formation energy, not settled: 0.55 eV with the Fermi level in mid-gap (0.55 eV at the valence-band top and 0.55 eV at the conduction-band bottom), with chemical potentials, counted from the elements at 0 K, of 0.00 eV for S and −2.08 eV for O, in equilibrium with elemental C, elemental S, solid CO₂ from the Materials Project, solid (H₃O)Cl from the Materials Project and solid (H₃O)Cl·2H₂O from the Materials Project. By these energies the crystal can't form from Cl₂, H₂ and O₂ at 1000 K and 1 bar (−1.20 eV for Cl, −0.71 eV for H and −1.10 eV for O), so, of the growths that its competing phases allow, the one that needs the least of those gases is taken, whether or not it is the best. These energies put the crystal 216 meV per atom above its competing phases of other formulas, so it is taken as level with them, which narrows the chemical potentials' range or fixes them.", "At a charge of +2 at least one starting structure didn't settle, or rearranged the whole cell, and is left out.", "These further numbers aren't settled. At a charge of +1 the search for a trapped hole found one that is bound by 0.68 eV, but only 13% of it lies on its leading atom. The distortion that traps the hole costs 0.42 eV, so that its light would peak at 0.93 eV.", "The remaining notes are on the crystal's structure and ground state.", "Its volume ends 7% smaller than in the measured structure from which it began.", "The crystal's strongest bonds, judged by their lengths, formed layers before its relaxation, and now form a three-dimensional network."], "on_the_method": {"known_error": "This sort of defect wasn't checked systematically, but donors' levels deeper than 0.1 eV were 0.4 eV from measured ones on average, and anion vacancies' 0.6 eV; formation energies were 0.5 eV off for Schottky and Frenkel pairs, nearly all in halides, and a like calculation of neutral oxygen vacancies was 0.8 eV off."}}, "run_times": {"this_property": ["Our DFT code, r²SCAN single point, 2 runs (60 atoms): 12 s (18 k-points) and 28 s (60 k-points) on 16 vCPUs (AMD EPYC).", "Our DFT code, r²SCAN single point with band energies, 3 runs (60 atoms): from 18 s (18 k-points, bands at 22 k-points) to 38 s (18 k-points, bands at 96 k-points) on 16 vCPUs, summing to 77 s.", "Our DFT code, HSE06 single point with band energies (60 atoms, 18 k-points, bands at 1 k-point): 6.0 min on 32 vCPUs (AMD EPYC).", "Our DFT code, r²SCAN DFPT Γ-point phonons, permittivity and Born charges with their ground state (60 atoms, 48 k-points, further k-points of its own for the field's response): 13 min on 16 vCPUs (AMD EPYC).", "pydefect, finite-size charge corrections, 37 runs: 2 to 22 s each on 4 vCPUs, summing to 6.4 min.", "Its runs, timed or not, include those on the perfect crystal, and any on an element, but not those behind its hull of competing phases."]}}